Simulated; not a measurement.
{"formula": "Ag2HgGeTe2S2", "space_group": "C2", "property": "point defect", "of": {"defect": "Hg vacancy"}, "method": {"name": "DD-RSH-CAM supercell at one k-point, with the atoms held where r²SCAN+rVV10 left them after a search in PBEsol, and corrected for its size", "program": "VASP 6.6.1, with our DFT code for the band gap and the permittivities, and pydefect 0.10.1 for the correction", "known_error": "This sort of defect wasn't checked systematically, but donors' levels deeper than 0.1 eV were 0.4 eV from measured ones on average, and anion vacancies' 0.2 eV."}, "notes": ["Those differ slightly, which adds to the error of any difference between the runs, and can by itself fail a check.", "Only the nearest neighbours are listed, so longer bonds may be left out.", "The remaining notes are on the crystal's structure and ground state.", "r²SCAN+rVV10 puts Cu's and Ag's filled d levels too high, so such a compound's gap is typically 0.6 to 1.1 eV too narrow, and can close.", "With spin–orbit coupling a gap in r²SCAN+rVV10 is usually too narrow, so it needn't be nearer the real one than the gap without."], "caution": "Some of these results are doubtful; see the notes after them.", "values": {"host_band_gap_eV": 1.01, "stable_charges": [0, -2], "further_charges_may_be_stable": true, "transition_levels": [{"charges": "0/-2", "above_valence_band_eV": null, "below_conduction_band_eV": null}]}, "structure": {"cell": {"a": 13.286, "b": 5.929, "c": 5.912, "beta": 114.69}, "sites": [["Ag", "4c", 0.245, 0, 0.3191], ["Hg", "2a", 0, 0.4226, 0], ["Ge", "2b", 0, 0.9197, 0.5], ["Te", "4c", 0.139, 0.1829, 0.8427], ["S", "4c", 0.1063, 0.7268, 0.3582]], "relaxed_in": "r²SCAN+rVV10", "starting_structure": "a calculated one from the Open Quantum Materials Database"}, "ground_state": {"method": "r²SCAN+rVV10", "program": "our DFT code", "energy_above_hull_meV_per_atom": 47, "magnetic_order": "none"}, "notes_on_the_results": {"notes": ["Charges from +2 to −2 were calculated, in a supercell of 48 atoms whose images lie 11.2 Å apart. There, at one mean-value k-point, away from Γ, VASP relaxed 24 defect structures with PBEsol, and then, with r²SCAN+rVV10, the best at each charge that the defect held. A relaxation stops, often at its first step in the second functional, once it is predicted to gain under 4 meV more in the first or 8 meV in the second, and that gain is counted. One that runs out of steps may have up to 50 meV left. The size correction (after Kumagai and Oba) uses a static permittivity of 12.4 to 16.5 by axis, from our DFT code's perturbation theory with r²SCAN. That functional gives this crystal a direct gap of only 0.45 eV, so the permittivity is a rough one, from a coarse k-mesh that avoids the points of high symmetry.", "VASP then ran DD-RSH-CAM on three of the defect's structures and on the perfect cell, with the atoms held. Those are the states that were stable in r²SCAN or might become so, and the hybrid hasn't tested any other charge. The valence-band top is the perfect cell's highest level, moved by r²SCAN's step from its k-point to the true top, and the gap of 1.0 eV is DD-RSH-CAM's by our DFT code. These values leave out spin–orbit coupling, which narrows the ground state's gap by 0.11 eV. DD-RSH-CAM's share of exact exchange falls from 100% at short range to 10% at long range, which is the inverse of the crystal's electronic permittivity, and is half way between at 0.4 Å.", "A hybrid can put a charge's structures and spins in another order than r²SCAN+rVV10 does, and tends to favour bonds between anions. So any other one that r²SCAN+rVV10 had relaxed was to be repeated too, if by r²SCAN+rVV10's differences of energy it would come within 0.2 eV of being stable in DD-RSH-CAM, or within 0.8 eV where it has more such bonds than r²SCAN+rVV10's choice. None came so near.", "As the Fermi level rises through the gap, the defect's charge goes from 0 to −2. No positive state was found to be stable in the gap.", "At a charge of −2, its 2 nearest S (at first 2.69 Å away) move about 0.1 Å inwards, and its 2 nearest Te (at first 2.78 Å away) move about 0.35 Å inwards. At a charge of 0, one Te atom nearby moves 1.0 Å towards the site, and then has 1 Ge at 2.73 Å, 2 Ag at 2.75 to 3.55 Å and 1 Te at 2.87 Å, while one other Te atom moves 1.0 Å towards the site.", "At a charge of 0 at least one starting structure didn't settle, or rearranged the whole cell, and is left out. At a charge of 0 or above, the vacancy's holes can bond the anions around it in many ways. So further starting structures brought those anions together, or moved one towards the empty site. The most promising new structures, if any, were also relaxed in r²SCAN+rVV10, and count where it finds them clearly lower. A still lower one isn't ruled out.", "Separate calculations, on this crystal or similar ones, suggest that, at a charge of −2, the vacancy may have a lower structure than this search found, in which an atom of another element has left its own site for the empty one. So the values that this is estimated to change most aren't given, and others may be off by some tenths of an eV. The other values and notes are for the structures that were found, which may persist behind a barrier that wasn't calculated."]}, "run_times": {"this_property": ["Our DFT code, r²SCAN DFPT permittivity and Born charges with their ground state (8 atoms, 200 k-points, further k-points of its own for the field's response): 2.1 min on 16 vCPUs (Intel Xeon).", "Our DFT code, RPA@r²SCAN dielectric matrix at one q-point with its ground state (8 atoms, 4 k-points, 883 empty bands, 150 eV screening cutoff): 19 s on 16 vCPUs (AMD EPYC).", "Our DFT code, DD-RSH-CAM single point (8 atoms, 75 k-points): 1.8 min on 16 vCPUs (Intel Xeon).", "Our DFT code, DD-RSH-CAM's screened stand-in single point with band energies (8 atoms, 75 k-points, bands at 3 k-points): 2.4 min on 16 vCPUs (Intel Xeon).", "Our DFT code, r²SCAN single point, 2 runs (8 atoms): 6 s (48 k-points) and 11 s (200 k-points) on 4 vCPUs.", "Our DFT code, r²SCAN single point with band energies, 4 runs (8 atoms): from 11 s (120 k-points, bands at 10 k-points) to 35 s (120 k-points, bands at 179 k-points) on 4 vCPUs (Intel Xeon), summing to 83 s.", "Our DFT code, HSE06 single point with band energies (8 atoms, 75 k-points, bands at 3 k-points): 81 s on 16 vCPUs (AMD EPYC).", "Our DFT code, HSE06 single point (8 atoms, 75 k-points): 70 s on 16 vCPUs (AMD EPYC).", "Our DFT code, r²SCAN DFPT permittivity and Born charges with their ground state (8 atoms, 42 k-points): 4.3 min on 4 vCPUs (Intel Xeon 6975P-C).", "Our DFT code, r²SCAN DFPT Γ-point phonons with their ground state (8 atoms, 42 k-points): 33 min on 4 vCPUs (Intel Xeon 6975P-C).", "pydefect, finite-size charge corrections, 19 runs: 2 to 4 s each on 4 vCPUs (AMD EPYC), summing to 55 s.", "Its runs, timed or not, include those on the perfect crystal, and the semilocal search for the defect's structures."]}}